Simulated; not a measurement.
{"formula": "Ti4Cr9", "space_group": "R-3m", "property": "magnetocrystalline anisotropy and orbital moments", "method": {"name": "r²SCAN with spin–orbit coupling, in the projected form, by second variation, summed by tetrahedra", "program": "dft", "known_error": "On 20 ferromagnetic metals in our tests, given their measured structures and orders, it had the measured easy direction for 16 and the anisotropy constant within a factor of two for 10, but another order can reverse its sign. r²SCAN has no unique form for spins that can tilt. On 60 random magnets with small cells, in the DFT code but with smearing, older PAW data and coarser k-meshes, the spin–orbit part in its multicollinear form, which we trust less, differed from the projected form's by a median of 21%, and had the other sign for 6. In the projected form, second variation came within 10% of self-consistent runs for 56 of the 58 of those that had both."}, "notes": ["In the calculated order, spins are opposed in all of the Cr2–Cr2 pairs at 2.30 Å. An element's sites are numbered as they come in the structure. The real crystal's pattern can be another.", "The anisotropy is for 0 K, and includes the dipolar energy. We haven't tested the orbital moments against measurements.", "The remaining notes are on the crystal's structure and ground state.", "r²SCAN puts the magnetic metals Cr, Fe and Co too low in energy beside many of their compounds, so one that has been made can seem unstable, most of all where that element is among its competing phases.", "r²SCAN can give a metal moments that are too large, or that the real one lacks, and can choose the wrong order."], "values": {"anisotropy_constant_MJ_per_m3": 0.025, "anisotropy_energy_meV_per_magnetic_atom": 0.009, "easy_axis": "c", "direction_is_clear_of_the_k_point_error": true, "orbital_moments_μB": {"spins along c": {"Cr1": -0.01, "Cr2": -0.019}, "spins along a": {"Cr1": -0.01, "Cr2": -0.015}}}, "structure": {"cell": {"a": 4.751, "c": 26.389}, "sites": [["Ti", "6c", 0, 0, 0.1682], ["Ti", "6c", 0, 0, 0.3518], ["Cr", "3a", 0, 0, 0], ["Cr", "6c", 0, 0, 0.4563], ["Cr", "18h", 0.1654, 0.8346, 0.7429]], "relaxed_in": "r²SCAN", "starting_structure": "a calculated one from the Open Quantum Materials Database"}, "ground_state": {"method": "r²SCAN", "program": "dft", "energy_above_hull_meV_per_atom": 156, "magnetic_order": "antiferromagnetic"}, "notes_on_the_results": {"notes": ["Spin–orbit coupling is added to the collinear state by second variation. In r²SCAN the spin moments within atomic spheres are Ti2 ±0.05, Cr1 ±0.79, Cr2 ±1.68, Cr3 ±0.14 μB.", "The easy axis is c. Spins at right angles to it, along a, cost 0.0090 meV per magnetic atom more, so K = 0.0253 MJ/m³, to within about 0.0017 from the k-points and how they are summed.", "In meV per magnetic atom, the energy along a less that along c is made of +0.0185 from spin–orbit coupling in second variation with smearing, +0.0012 from removing the smearing and −0.0107 from the dipolar fields between the atoms (without a sample's shape). Half the change in each element's spin–orbit energy is Ti +0.0039, Cr +0.0152. That splits what two elements cause together equally between them, and would add up to the first part if second order were exact.", "Orbital moments are means over a site's atoms, projected on orthogonalised (Löwdin) atomic orbitals, in second variation, and positive where parallel to the atom's spin.", "The dipolar part is summed over the spin density of the run without spin–orbit coupling. It leaves out each atom's field on itself, taking an atom to be all the points that lie nearest to it. With touching spheres as the atoms, it would be −0.0123 meV per magnetic atom, in place of −0.0107.", "In its projected form, r²SCAN sees the spin density only along the direction that is being tested, so a tilt of the spins away from that direction has no exchange field.", "The finest k-mesh has 1,024 points. The directions' energies are summed on it by tetrahedra, which have no smearing but converge more slowly with the k-mesh. The density, the spin and orbital moments and the elements' shares have a Gaussian smearing of 0.1 eV. The PAW data and the cutoff, of 528 eV, are the defaults of the DFT code."]}, "run_times": {"this_property": ["r²SCAN single point (26 atoms, 128 k-points, spin-polarised): 30 s on 8 vCPUs (Intel Xeon).", "NumPy and SciPy, dipolar sum over the spin density: 9 s on 8 vCPUs (Intel Xeon).", "r²SCAN single point with force-theorem magnetic anisotropy, continued from the converged state, 2 runs (26 atoms, 128 k-points, spin-polarised): 98 s and 5.9 min (1,024-point k-mesh for the non-self-consistent bands) on 8 vCPUs (Intel Xeon).", "Together these used 65 vCPU-minutes."]}}